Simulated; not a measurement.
{"formula": "LiSr2NH2", "space_group": "Pnma", "property": "effective masses", "method": {"name": "r²SCAN without spin–orbit coupling or phonons, as the bare bands' conductivity masses, averaged over each edge's carriers at 300 K", "program": "The DFT code and BoltzTraP2 26.3.1", "known_error": "We have no test on bands as narrow as its holes', whose masses depend strongly on the functional, and whose real carriers often hop as small polarons, while in our tests the electrons' masses of 12 semiconductors were 8% off HSE06's."}, "notes": ["A carrier's mass is the harmonic mean over directions.", "The distance to the next band is the least at one k-point, among the states within 0.1 eV of the edge.", "Values are capped at 50 mₑ. A heavier mass is only rough, and the interpolation's noise can make it far too light.", "Coordinates of k are in the reciprocal axes of the conventional cell.", "The remaining notes are on the crystal's structure and ground state.", "The gap in r²SCAN is typically 20 to 30% too narrow, by our tests."], "caution": "Some of these results are doubtful; see the notes after them.", "structure": {"cell": {"a": 7.23, "b": 3.797, "c": 14.646}, "sites": [["Li", "4c", 0.1199, 0.25, 0.2264], ["Sr", "4c", 0.1181, 0.25, 0.916], ["Sr", "4c", 0.1403, 0.25, 0.6043], ["N", "4c", 0.1278, 0.25, 0.0951], ["H", "4c", 0.1149, 0.25, 0.4308], ["H", "4c", 0.3575, 0.25, 0.7722]], "relaxed_in": "r²SCAN", "starting_structure": "a calculated one from the Materials Project"}, "values": {"electron_mass_mₑ": 2.0, "electron_masses_by_direction_mₑ": {"along a": 0.84, "along b": 3.3, "along c": 32}, "electron_density_of_states_mass_mₑ": 3.0, "effective_density_of_conduction_states_at_300_K_per_cm3": 1.3e+20, "conduction_bottom_at": "Γ", "distance_to_the_next_conduction_band_eV": 0.0, "hole_mass_mₑ": 6.3, "hole_masses_by_direction_mₑ": {"along b": 2.8, "along a": 10, "along c": "over 50"}, "hole_density_of_states_mass_mₑ": 23, "effective_density_of_valence_states_at_300_K_per_cm3": 2.8e+21, "valence_top_at": "near k = (0, 0.21, 0)", "distance_to_the_next_valence_band_eV": 0.0}, "ground_state": {"method": "r²SCAN", "program": "dft", "energy_above_hull_meV_per_atom": 46, "magnetic_order": "none"}, "notes_on_the_results": {"notes": ["Holes, whose edge lies at a point near k = (0, 0.21, 0): 2.77 mₑ along b, 10.1 along a and 77 along c, with a harmonic mean of 6.34. Their density-of-states mass, with all bands and valleys, is 23.2 mₑ. At the edge's own wavevector, the next band lies 0.01 eV lower. Among the states within 0.1 eV of the edge, that vertical distance falls to zero.", "HSE06 puts the valence top at zone-boundary point k = (0, 0.5, 0.5), so the holes' masses may differ from these."]}, "run_times": {"this_property": ["r²SCAN single point with band energies, 5 runs (24 atoms, 24 k-points): from 8 s (bands at 38 k-points) to 31 s (bands at 320 k-points) on 16 vCPUs (AMD EPYC), summing to 1.9 min.", "r²SCAN single point with band energies (24 atoms, 24 k-points, bands at 1 k-point): 15 s on 4 vCPUs (AMD EPYC).", "BoltzTraP2, band interpolation and Boltzmann transport (24 atoms, 14 bands, 453 irreducible k-points): 5 s on 4 vCPUs (Intel Xeon).", "Together these used 32 vCPU-minutes."]}}